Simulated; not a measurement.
{"formula": "Zn2Sn2Sb3As", "space_group": "C2", "property": "surface energy and band edges", "of": {"face": "(1 1 0)", "terminations": ["Sb, with Zn at 0.58 Å beneath it as cut", "Zn, with As at 0.53 Å beneath it as cut"]}, "method": {"name": "r²SCAN+rVV10 on a slab, with HSE06 for the band edges that are marked so", "program": "dft", "known_error": "We haven't tested such a face's values against measurement."}, "notes": ["The surface stress is rough: in our test on one face of a metal, it went from 0.8 to 1.9 N/m with the mesh and the thickness.", "The cut breaks 4.7 Zn–Sb (2.62 to 2.65 Å), 2.3 Sn–Sb (2.80 Å) and 2.3 Zn–As (2.46 Å) bonds per nm², for the two new faces together.", "The slab's two sides differ, so its energy and stress are their means, and any pair of numbers is in the order of the terminations.", "The slab is bare and stoichiometric. A learned potential (PET-OMat) chose its cut and starting positions, from which r²SCAN+rVV10 relaxed it, with its middle held. A reconstruction may have been missed.", "The remaining notes are on the crystal's structure and ground state.", "With spin–orbit coupling a gap in r²SCAN+rVV10 is usually too narrow, so it needn't be nearer the real one than the gap without."], "caution": "Some of these results are doubtful; see the notes after them.", "structure": {"cell": {"a": 13.814, "b": 6.173, "c": 6.169, "beta": 116.41}, "sites": [["Zn", "4c", 0.1188, 0, 0.8542], ["Sn", "4c", 0.1221, 0.5256, 0.3826], ["Sb", "2a", 0, 0.2395, 0], ["Sb", "4c", 0.2496, 0.2633, 0.7794], ["As", "2b", 0, 0.7847, 0.5]], "relaxed_in": "r²SCAN+rVV10", "starting_structure": "a calculated one from the Open Quantum Materials Database", "slab": {"atoms": 32, "thickness_A": 22.1, "surface_cell": {"a": 6.17, "b": 7.57, "gamma": 114.0}}}, "values": {"mean_surface_energy_J_per_m2": 0.71, "ionisation_energy_eV": null, "electron_affinity_eV": null, "mean_tensile_surface_stress_averaged_over_directions_N_per_m": 1.1, "outer_atoms_move_out_from_slab_middle_A": [{"Sb": -0.03}, {"Zn": -0.96}]}, "ground_state": {"method": "r²SCAN+rVV10", "program": "dft", "energy_above_hull_meV_per_atom": 11, "magnetic_order": "none"}, "notes_on_the_results": {"notes": ["Once relaxed, the slab seems to have an electric field inside, which tilts its levels from one face to the other. So its levels are unreliable, and aren't given as values.", "Relaxing moves Zn atoms by up to 1.1 Å, so the values are of a face that has rearranged, and may no longer end as it was cut.", "The slab has no gap, because its faces have states of their own or charge passes between them. Moments or a larger reconstruction could open a gap and lower the energy.", "The values leave out spin–orbit coupling, which takes the crystal's gap from 0.14 to 0.00 eV, and can move both band edges. If it inverts the bands, the real face may have states that cross the gap.", "Another cut of this face, which the learned potential puts about as low or lower, wasn't calculated to the end or failed a check.", "The remaining notes are on the crystal's structure and ground state.", "In r²SCAN+rVV10, a gap as narrow as this crystal's is often half the real one, or less."]}, "run_times": {"this_property": ["The learned potential PET-OMat, first guess at the structure, which DFT may not use (8 atoms): 8 s on 4 vCPUs (AMD EPYC).", "The learned potential PET-OMat, screening and relaxations of candidate slabs, 4 runs (at most 128 atoms): from 42 s (1 face) to 3.1 min (15 faces) on 16 vCPUs, summing to 6.2 min.", "r²SCAN+rVV10 single point, 34 runs: from 15 s (16 atoms, 90 k-points) to 4.7 min (64 atoms, 36 k-points, cell with vacuum) on 16 vCPUs (AMD EPYC), summing to 46 min.", "r²SCAN+rVV10 single point, 4 runs (8 atoms): from 25 s (140 k-points) to 32 s (160 k-points) on 4 vCPUs (AMD EPYC), summing to 1.8 min.", "r²SCAN+rVV10 relaxation in a fixed cell, 13 runs (cell with vacuum): from 36 s (24 atoms, 12 k-points, 6 steps) to 5.5 min (64 atoms, 18 k-points, 8 steps) on 16 vCPUs (AMD EPYC), summing to 24 min.", "HSE06 single point with band energies, 2 runs (8 atoms, 75 k-points): 42 s (bands at 5 k-points) and 48 s (bands at 3 k-points) on 16 vCPUs (AMD EPYC).", "r²SCAN+rVV10 single point with band energies (8 atoms, 75 k-points, bands at 1 k-point): 12 s on 4 vCPUs (AMD EPYC).", "r²SCAN+rVV10 single point with band energies, 2 runs (64 atoms, 15 k-points, bands at 14 k-points, cell with vacuum): 2.5 to 3.0 min each on 16 vCPUs (AMD EPYC).", "HSE06 single point, 5 runs (cell with vacuum): from 1.7 min (24 atoms, 12 k-points) to 10 min (48 atoms, 8 k-points) on 16 vCPUs (AMD EPYC), summing to 23 min.", "Together these used 28 vCPU-hours.", "These runs were for 8 cuts of its faces together."]}}